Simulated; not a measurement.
{"material": "amorphous SiO₂/largely crystalline HfO₂ with an oxide layer of Zr, at 3.6×10¹⁴ cations/cm²", "family": "thinner and thicker dipole layers between amorphous silica and largely crystalline hafnia", "design": {"dopant": "Zr", "codopant": null, "share": 50, "cations": 4}, "added_cations_1e14_per_cm2": {"Zr": 3.63}, "method": "Learned potentials made this structure. NEP89 quenched the two films, and PET-MAD relaxed them, and then, with every mass set to 25 u, melted the middle of the stack at 5000 K, held it at 3200 K for 4.5 ps, cooled it to 1400 K in 9 ps and then to 100 K, and relaxed it. r²SCAN at 500 eV (PAW, Γ point, dipole correction) then relaxed it for up to 12 steps, towards 0.12 eV/Å. Atoms tagged 0 stayed where the potentials put them, and those tagged 2 moved as one body. The undoped stacks' and crystalline oxides' values were calculated beforehand in the DFT code, with the same PAW files. A threshold shift is the vacuum step of a blank, which is the same stack with a layer of HfO₂, less this stack's. The blank's layer has as many cations as this one. What HSE06 adds to the blank is taken from a blank with eight. No cell was tested for whether bonds still join the silica to the hafnia.", "check_against_measurements": "At this dose the method failed its check. With La, Al and Y, mean shifts from the blank were 0.165 V off, where predicting no shift gives 0.166, though the three came out in the measured order. From the stack with no layer, which wasn't the check's zero, they were 0.05 V off. The measured values were interpolated or scaled from other doses, and the other elements and quantities are unchecked at this one. No measured shift was compared for Zr.", "limits": "There is no silicon channel, gate metal or fixed charge, and the layer was put at the interface by hand. The potentials have no explicit long-range electrostatics. PET-MAD's energies favour large dipoles more than r²SCAN's do, so it probably exaggerates differences between layers. The slab's free faces can set its gap. The melt's height is fixed by an assumed volume for each oxide, which the added thickness mostly repeats.", "note": "This is one small glass. Its step scatters from glass to glass by 0.6 to 1.2 V, depending on the layer, so only the mean of many is a prediction. A state's shares are as the DFT code divides it among the atoms, and another division would give other shares.", "zero_of_the_shifts": "The blank only adds HfO₂ to HfO₂, which should shift nothing, yet its vacuum step lies 0.21 ± 0.05 V from that of the stack with no layer, for an unknown cause. So the zero of these shifts is unsure by about that much, and those from the blank were mostly more negative than the measured ones. This layer's mean shift is negative from the blank and positive from the stack with no layer, so the calculation doesn't show which way it moves a threshold.", "threshold_shift_of_all_cells_V": {"mean": -0.005, "standard_error": 0.066, "cells": 126, "mean_from_the_stack_with_no_layer": 0.207}, "r2SCAN": {"vacuum_step_hafnia_less_silica_eV": -2.505, "slab_gap_eV": 4.099, "highest_filled_state_shares": {"O": 0.97, "Si": 0.03, "Hf": 0.0, "Zr": 0.01}, "lowest_empty_state_shares": {"O": 0.39, "Si": 0.0, "Hf": 0.6, "Zr": 0.01}, "threshold_shift_V": 1.042, "largest_force_left_eV_per_angstrom": 0.062, "dopants": {"Zr": {"effective_coordination_number": 4.87, "oxygen_bond_angstrom": 2.053, "share_of_its_oxygens_on_Si": 0.5, "share_of_its_oxygens_on_Hf": 0.65}}, "Si_O_Si_bridges": 42, "oxygens_on_one_Si": 12, "O_O_bonds": 0}, "structure_from_the_learned_potentials": {"cell_angstrom": [10.5, 10.5, 28.0], "elements": "O Si O Si O O Si Si O Si O Si O O O O Si O O O O Si Si O O O Si O O O O O Si O O O O Si O O O O Si O O Si Si Si O O O Si O O Si O O O O O O Si Si O O O O O Si Si Si Si O O O O O Hf O Hf O Hf O O O O Hf O O O Hf O O O Hf Hf O O O O O Hf O O O Hf O O O O O Hf Hf Hf Hf Hf Hf O O Hf O O O O Hf Hf O Hf O O Hf O Hf O O O O Hf Hf Hf O O O O O O Zr O O O Zr O O Zr Zr O", "tags": "110001111000001110101000011001101010100010010100000011001001111111111100121211121111221212211211111221221222122112122122212212122222111122121211111111111111", "positions_angstrom": [[10.078, 1.899, 14.578], [6.611, 2.188, 11.328], [5.775, 4.204, 5.667], [0.482, 7.724, 6.31], [7.397, 4.171, 7.677], [2.948, 3.701, 10.056], [5.405, 10.244, 10.961], [3.598, 7.468, 14.488], [6.394, 3.58, 12.169], [7.151, 4.893, 6.23], [1.87, 5.605, 8.546], [2.647, 4.184, 8.556], [4.549, 8.046, 6.568], [10.038, 4.964, 7.542], [7.077, 2.553, 9.799], [6.962, 5.305, 10.413], [6.303, 6.669, 9.95], [0.224, 9.252, 5.766], [7.57, 7.701, 9.879], [6.677, 8.81, 7.681], [5.23, 1.347, 11.186], [1.114, 0.074, 6.219], [10.056, 5.0, 5.911], [2.691, 8.866, 8.471], [0.391, 0.531, 7.587], [0.999, 4.113, 11.732], [2.243, 3.131, 11.401], [0.072, 7.45, 7.886], [1.223, 1.496, 5.437], [10.303, 5.891, 10.114], [10.366, 0.34, 12.406], [8.544, 4.627, 5.406], [2.613, 8.96, 10.062], [0.797, 4.043, 5.43], [1.687, 1.671, 11.035], [3.434, 2.932, 5.722], [6.618, 10.116, 9.866], [5.918, 7.465, 7.199], [4.088, 4.281, 7.821], [10.306, 6.548, 5.428], [3.878, 8.655, 15.568], [8.363, 1.619, 7.772], [0.286, 5.98, 8.566], [8.942, 4.464, 11.865], [2.669, 10.062, 6.272], [7.382, 4.844, 11.896], [9.507, 0.617, 8.394], [7.537, 9.067, 9.027], [5.611, 6.534, 8.492], [2.092, 7.518, 6.258], [8.942, 9.605, 8.499], [4.738, 3.371, 6.624], [7.516, 1.317, 12.369], [9.892, 1.055, 9.913], [7.131, 2.637, 8.162], [1.788, 3.089, 7.684], [0.076, 6.295, 12.858], [5.706, 2.26, 7.395], [6.842, 6.506, 6.262], [7.082, 5.961, 13.025], [3.96, 9.727, 10.508], [0.538, 0.572, 10.958], [3.765, 7.009, 11.766], [5.188, 7.136, 11.006], [3.231, 2.949, 12.656], [2.615, 7.477, 10.724], [5.93, 9.538, 12.321], [1.245, 9.698, 10.473], [10.334, 0.402, 14.007], [10.359, 5.246, 11.634], [1.808, 2.898, 6.046], [3.081, 8.616, 6.906], [2.311, 2.636, 18.224], [2.038, 9.109, 22.59], [6.538, 8.604, 15.098], [5.539, 9.107, 22.586], [9.241, 4.858, 14.904], [0.254, 6.845, 18.33], [8.798, 8.093, 18.126], [3.789, 2.709, 22.152], [0.086, 2.996, 17.242], [3.755, 1.285, 18.492], [7.414, 10.314, 17.067], [2.322, 4.131, 15.202], [3.792, 4.179, 20.761], [7.291, 4.178, 20.77], [5.74, 4.165, 17.044], [2.047, 6.666, 22.534], [8.824, 7.509, 15.128], [0.288, 4.182, 20.773], [7.288, 2.705, 22.156], [5.356, 2.572, 18.196], [5.531, 0.137, 18.848], [9.038, 6.665, 22.541], [3.865, 6.746, 18.452], [0.434, 1.35, 18.426], [0.145, 10.463, 17.016], [5.502, 7.896, 17.89], [2.308, 7.934, 17.997], [2.042, 3.858, 22.582], [7.293, 1.453, 20.57], [5.42, 9.676, 16.528], [3.797, 6.707, 20.576], [0.281, 1.456, 20.575], [0.26, 8.017, 16.526], [5.541, 5.296, 21.058], [0.286, 9.427, 20.776], [7.292, 6.705, 20.579], [2.045, 7.202, 14.933], [3.787, 9.427, 20.769], [9.037, 3.856, 22.59], [9.256, 3.172, 15.806], [1.94, 4.277, 17.13], [3.79, 7.958, 22.162], [0.021, 6.445, 14.852], [0.288, 7.961, 22.169], [9.039, 5.297, 21.066], [2.012, 0.215, 19.017], [5.54, 1.413, 22.522], [7.289, 7.957, 22.166], [3.788, 1.452, 20.57], [9.042, 0.784, 18.963], [7.291, 9.425, 20.772], [5.54, 6.663, 22.535], [9.072, 9.216, 16.418], [0.287, 2.709, 22.16], [3.86, 5.132, 17.214], [5.54, 0.041, 21.053], [0.291, 6.708, 20.584], [9.037, 9.108, 22.594], [2.037, 0.044, 21.059], [5.536, 3.855, 22.582], [7.326, 6.748, 18.481], [5.675, 5.472, 18.957], [5.388, 3.741, 15.2], [9.058, 5.674, 18.932], [2.037, 1.417, 22.526], [9.037, 0.045, 21.06], [7.184, 1.337, 18.37], [2.042, 5.298, 21.06], [4.73, 6.321, 14.745], [9.035, 1.414, 22.533], [7.628, 2.844, 17.001], [5.723, 0.576, 15.111], [1.09, 10.077, 14.632], [8.917, 10.15, 14.507], [6.927, 10.449, 13.734], [0.436, 5.585, 16.79], [3.552, 0.096, 16.917], [3.712, 8.071, 13.007], [1.949, 9.214, 16.264], [7.047, 5.747, 16.697], [1.926, 5.544, 18.915], [6.925, 6.655, 14.829], [3.869, 4.27, 13.959], [3.535, 5.579, 12.438]]}, "structure_after_r2SCAN": {"cell_angstrom": [10.5, 10.5, 28.0], "elements": "O Si O Si O O Si Si O Si O Si O O O O Si O O O O Si Si O O O Si O O O O O Si O O O O Si O O O O Si O O Si Si Si O O O Si O O Si O O O O O O Si Si O O O O O Si Si Si Si O O O O O Hf O Hf O Hf O O O O Hf O O O Hf O O O Hf Hf O O O O O Hf O O O Hf O O O O O Hf Hf Hf Hf Hf Hf O O Hf O O O O Hf Hf O Hf O O Hf O Hf O O O O Hf Hf Hf O O O O O O Zr O O O Zr O O Zr Zr O", "tags": "110001111000001110101000011001101010100010010100000011001001111111111100121211121111221212211211111221221222122112122122212212122222111122121211111111111111", "positions_angstrom": [[10.15, 2.031, 14.512], [6.614, 2.229, 11.313], [5.775, 4.204, 5.667], [0.482, 7.724, 6.31], [7.397, 4.171, 7.677], [2.976, 3.723, 10.057], [5.407, 10.277, 10.947], [3.683, 7.555, 14.44], [6.411, 3.619, 12.174], [7.151, 4.893, 6.23], [1.87, 5.605, 8.546], [2.647, 4.184, 8.556], [4.549, 8.046, 6.568], [10.038, 4.964, 7.542], [7.08, 2.579, 9.795], [6.987, 5.303, 10.39], [6.32, 6.668, 9.935], [0.224, 9.252, 5.766], [7.582, 7.705, 9.88], [6.677, 8.81, 7.681], [5.237, 1.381, 11.182], [1.114, 0.074, 6.219], [10.056, 5.0, 5.911], [2.691, 8.866, 8.471], [0.391, 0.531, 7.587], [1.008, 4.092, 11.724], [2.268, 3.137, 11.386], [0.072, 7.45, 7.886], [1.223, 1.496, 5.437], [10.299, 5.886, 10.111], [10.383, 0.417, 12.364], [8.544, 4.627, 5.406], [2.617, 8.982, 10.051], [0.797, 4.043, 5.43], [1.74, 1.674, 10.994], [3.434, 2.932, 5.722], [6.619, 10.127, 9.858], [5.918, 7.465, 7.199], [4.088, 4.281, 7.821], [10.306, 6.548, 5.428], [3.971, 8.768, 15.49], [8.363, 1.619, 7.772], [0.286, 5.98, 8.566], [8.968, 4.475, 11.881], [2.669, 10.062, 6.272], [7.413, 4.872, 11.876], [9.507, 0.617, 8.394], [7.537, 9.067, 9.027], [5.611, 6.534, 8.492], [2.092, 7.518, 6.258], [8.942, 9.605, 8.499], [4.738, 3.371, 6.624], [7.553, 1.367, 12.328], [9.904, 1.08, 9.898], [7.131, 2.637, 8.162], [1.788, 3.089, 7.684], [0.143, 6.321, 12.81], [5.706, 2.26, 7.395], [6.842, 6.506, 6.262], [7.134, 6.029, 12.969], [3.961, 9.753, 10.507], [0.566, 0.603, 10.916], [3.781, 7.046, 11.724], [5.214, 7.148, 10.991], [3.254, 2.967, 12.65], [2.62, 7.495, 10.7], [5.935, 9.585, 12.315], [1.246, 9.709, 10.47], [10.387, 0.527, 13.953], [10.389, 5.243, 11.618], [1.808, 2.898, 6.046], [3.081, 8.616, 6.906], [2.391, 2.745, 18.065], [2.104, 9.278, 22.508], [6.644, 8.707, 15.089], [5.605, 9.276, 22.504], [9.277, 4.996, 14.884], [0.314, 6.989, 18.243], [8.864, 8.21, 18.036], [3.855, 2.879, 22.07], [0.135, 3.152, 17.166], [3.82, 1.406, 18.407], [7.493, 10.443, 17.015], [2.365, 4.284, 15.129], [3.858, 4.348, 20.679], [7.357, 4.347, 20.688], [5.794, 4.295, 16.981], [2.113, 6.836, 22.452], [8.915, 7.634, 15.015], [0.354, 4.351, 20.691], [7.354, 2.874, 22.074], [5.413, 2.699, 18.12], [5.599, 0.277, 18.778], [9.104, 6.834, 22.459], [3.929, 6.883, 18.371], [0.501, 1.494, 18.33], [0.201, 10.601, 16.948], [5.573, 8.026, 17.835], [2.37, 8.068, 17.92], [2.108, 4.027, 22.5], [7.359, 1.622, 20.488], [5.496, 9.794, 16.473], [3.863, 6.877, 20.494], [0.347, 1.625, 20.493], [0.328, 8.156, 16.452], [5.607, 5.466, 20.976], [0.352, 9.597, 20.694], [7.358, 6.875, 20.497], [2.128, 7.314, 14.904], [3.853, 9.597, 20.687], [9.103, 4.026, 22.508], [9.303, 3.295, 15.736], [2.003, 4.423, 17.05], [3.856, 8.128, 22.081], [0.096, 6.56, 14.781], [0.354, 8.13, 22.088], [9.105, 5.467, 20.984], [2.073, 0.366, 18.945], [5.606, 1.583, 22.44], [7.355, 8.127, 22.084], [3.854, 1.622, 20.488], [9.112, 0.934, 18.888], [7.357, 9.594, 20.69], [5.606, 6.833, 22.454], [9.143, 9.345, 16.336], [0.353, 2.879, 22.078], [3.924, 5.281, 17.143], [5.606, 0.21, 20.971], [0.357, 6.878, 20.502], [9.103, 9.278, 22.512], [2.103, 0.214, 20.977], [5.602, 4.025, 22.501], [7.393, 6.883, 18.402], [5.738, 5.613, 18.888], [5.435, 3.833, 15.163], [9.121, 5.808, 18.861], [2.103, 1.587, 22.445], [9.103, 0.214, 20.978], [7.254, 1.473, 18.287], [2.108, 5.467, 20.978], [4.826, 6.425, 14.684], [9.101, 1.584, 22.451], [7.689, 2.981, 16.935], [5.803, 0.686, 15.061], [1.148, 10.208, 14.574], [8.976, 10.287, 14.466], [6.978, 10.506, 13.679], [0.5, 5.729, 16.72], [3.622, 0.2, 16.849], [3.737, 8.126, 12.946], [2.037, 9.33, 16.17], [7.113, 5.871, 16.629], [1.992, 5.682, 18.841], [7.027, 6.755, 14.764], [3.925, 4.324, 13.89], [3.546, 5.62, 12.406]]}, "run_times": ["melt and quench of 2 cells with the learned potential PET-MAD, 64 runs (156 atoms): 1,876 to 5,556 s each on 4 vCPUs (AMD EPYC, Intel Xeon).", "r²SCAN relaxation, 128 runs (156 atoms): 100 to 693 s each on 16 vCPUs (AMD EPYC, Intel Xeon).", "HSE06 single point, 4 runs (156 atoms): 367 to 879 s each on 16 vCPUs (AMD EPYC, Intel Xeon)."]}